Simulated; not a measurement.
{"formula": "ZnCm6Si2S14", "space_group": "P3", "property": "orbital make-up of the electronic states", "method": {"name": "r²SCAN, with Löwdin's projections of the states", "program": "our DFT code", "known_error": "In our tests on 61 crystals, our DFT code and VASP agreed within 0.05 eV on a centre and 1 point on a share nine times in ten, but another choice of orbitals often changes a share by 10 to 60% of itself, and typically moves a centre by 0.1 eV, or by 0.3 for an early metal's d and 0.7 for a metal's p."}, "notes": ["Our DFT code projects the states on free atoms' orbitals, made orthogonal by Löwdin's method, and our own script averages over energy, so counts and shares are approximate.", "A shell's centre is the mean energy of the middle 80% of its filled states, over all its element's atoms, and its marks are the means around their 10% and 90% points. Its count includes its share of the bonds, so a formally empty shell has one too.", "In our tests against measurement (in arXiv:1505.05245 and arXiv:2007.11150), r²SCAN put the d states of Zn and Cd 1.6 to 3.2 eV too high.", "Energies are from the valence-band top, and states are counted down to −12 eV, or −17 for Zn 3d, Cm 6d, Si 3p and S 3p. A shell may have gaps between its marks, so its centre is a mean and needn't be a level. Weight in a distant band can pull a mark far out, and the centre too.", "In reality the 5f states of Cm are much changed by spin–orbit coupling and by correlation, which are left out, so their figures are only a rough guide.", "The shares of the highest filled and the lowest empty state are means over any states that are degenerate with them. Those within 0.3 eV can differ, since a flatter band nearby can outweigh that state.", "The rest of the states lies in shells that aren't named, such as most elements' outer s, or in no orbital, as between the atoms. Most metals' empty p shells aren't projected on, so their neighbours' counts and shares take in part of that weight.", "The d shell of Cm is wide enough to take in part of the neighbours' states, so its weight in the filled states can be too high.", "The remaining notes are on the crystal's structure and ground state.", "Nearly all the compounds of Cm from which the hull is built are copies of like elements' compounds, so a missing competing phase is likelier than usual.", "The gap in r²SCAN is typically 20 to 30% too narrow, by our tests.", "With spin–orbit coupling a gap in r²SCAN is usually too narrow, so it needn't be nearer the real one than the gap without.", "r²SCAN can choose the wrong magnetic order, or give one to a crystal that really has none."], "caution": "The crystal's structure or ground state is in some doubt; see the notes after the results.", "values": {"filled_shells": {"Zn 3d": {"electrons_per_atom": 10.0, "centre_eV": -6.12, "lower_mark_eV": -6.2, "upper_mark_eV": -5.8}, "Cm 6d": {"electrons_per_atom": 1.8, "centre_eV": null, "lower_mark_eV": null, "upper_mark_eV": -0.9}, "Cm 5f": {"electrons_per_atom": 7.1, "centre_eV": -2.37, "lower_mark_eV": -2.8, "upper_mark_eV": -1.6}, "Si 3p": {"electrons_per_atom": 2.2, "centre_eV": null, "lower_mark_eV": null, "upper_mark_eV": -2.8}, "S 3p": {"electrons_per_atom": 4.7, "centre_eV": -2.21, "lower_mark_eV": -4.6, "upper_mark_eV": -0.5}}, "shares_within_0.3_eV_of_the_valence_band_top_percent": {"S 3p": 85, "Cm 5f": 7, "Cm 6d": 4, "Zn 3d": 1, "the rest": 3}, "shares_within_0.3_eV_of_the_conduction_band_bottom_percent": {"Cm 5f": 51, "Cm 6d": 36, "S 3p": 3, "Si 3p": 1, "the rest": 9}, "shares_of_the_highest_filled_state_percent": {"S 3p": 88, "Cm 5f": 5, "Cm 6d": 3, "Zn 3d": 1, "the rest": 3}, "shares_of_the_lowest_empty_state_percent": {"Cm 6d": 60, "Cm 5f": 23, "S 3p": 3, "Si 3p": 2, "the rest": 12}}, "structure": {"cell": {"a": 10.046, "c": 5.705}, "sites": [["Zn", "1a", 0, 0, 0.0002], ["Cm", "3d", 0.126, 0.356, 0.2449], ["Cm", "3d", 0.3574, 0.2302, 0.7409], ["Si", "1b", "1/3", "2/3", 0.6602], ["Si", "1c", "2/3", "1/3", 0.1524], ["S", "1b", "1/3", "2/3", 0.027], ["S", "1c", "2/3", "1/3", 0.52], ["S", "3d", 0.0887, 0.2458, 0.7759], ["S", "3d", 0.11, 0.5866, 0.515], ["S", "3d", 0.2472, 0.1603, 0.2553], ["S", "3d", 0.5235, 0.1098, 0.0089]], "relaxed_in": "r²SCAN", "starting_structure": "a guess, made by putting other elements into another crystal's structure, with its cell estimated from like compounds, by learned potentials and a fit to DFT's volumes"}, "ground_state": {"method": "r²SCAN", "program": "our DFT code", "energy_above_hull_meV_per_atom": 0, "magnetic_order": "ferrimagnetic", "kind_of_order_is_decided_in_this_method": false}, "notes_on_the_results": {"notes": ["Part of Cm 6d lies far down, among the s bands, which pull its lower mark down to −12.0 eV, and can pull its centre too, which comes out at −3.93 eV, so neither is given as a value.", "Part of Si 3p lies far down, among the s bands, which pull its lower mark down to −12.6 eV, and can pull its centre too, which comes out at −6.88 eV, so neither is given as a value.", "The remaining notes are on the crystal's structure and ground state.", "The magnetic order is undecided, since the lowest states are too close to rank with confidence. Its opposed Cm moments are equal, as in an antiferromagnet, and it counts as ferrimagnetic only because no symmetry relates their sites."]}, "run_times": {"this_property": ["Our DFT code, r²SCAN single point with density of states (23 atoms, 45 k-points, 490-point k-mesh for the density of states, spin-polarised): 5.9 min on 16 vCPUs (Intel Xeon)."]}}